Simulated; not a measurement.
{"formula": "Cs2NaVCl6", "space_group": "Fm-3m", "property": "lattice thermal conductivity", "of": {"temperature_K": 300}, "method": {"name": "the phonons' Boltzmann equation with three-phonon, four-phonon and isotope scattering but none by spins, and wave-like tunnelling between branches, on forces from r²SCAN+U+rVV10", "program": "The DFT code, phono3py 4.13 and FourPhonon 1.3, with our own scripts for the force constants", "known_error": "In our test of r²SCAN near 300 K on 7 crystals with such strongly damped phonons, it was typically a factor of 1.4 from the measured value, and mostly too low. None of those was a metal or a magnet, or held hydrogen."}, "notes": ["The conductivity is a mean over directions, for the perfect lattice as it is at 0 K, whether or not that survives to this temperature.", "The force constants were fitted to the forces in 52 randomly displaced supercells, with Born charges found by perturbation theory with PBEsol+U, on the crystal as relaxed in that, with a U of 2.4 eV on V.", "The strongest bonds set the cubic forces' share, which says little of a loosely held atom.", "The carriers' medians are weighted by the heat that each mode carries, and that of the free path needn't be the product of the other two. These medians follow whichever modes still carry the heat, so more scattering can raise them.", "Branches are counted from the lowest at each wavevector.", "The phonons' mesh has 729 wavevectors, and a listed mode's share of the heat is that of all its equivalent wavevectors together. The modes nearest Γ also stand for the longer waves that the mesh misses, so their shares, and those of the lowest frequencies, depend on the mesh. The four-phonon rates are sampled at random, so the lifetime and share of a mode that is scattered mostly that way can be far off.", "Tunnelling between branches is in the conductivity, and is left out of the shares of the heat and of the medians.", "The heat capacity and the diffusivity too are the vibrations' alone.", "Wavevectors q are in the reciprocal axes of the conventional cell.", "The remaining notes are on the crystal's structure and ground state.", "In our tests on five chlorides and bromides, the gap in r²SCAN with a U was up to 1.5 eV too narrow.", "r²SCAN+U+rVV10 can choose the wrong magnetic order, or give one to a crystal that really has none."], "caution": "Some of these results are doubtful; see the notes after them.", "values": {"conductivity_W_per_m_K": 0.9, "isotopically_pure_conductivity_W_per_m_K": 0.91, "conductivity_in_100_nm_grains_W_per_m_K": 0.77, "frequency_below_which_heat_is_carried_in_100_nm_grains_cm-1": {"50%": 41, "90%": 194}, "percent_of_heat_by_the_lowest_three_branches_in_100_nm_grains": 65, "lattice_thermal_diffusivity_mm2_per_s": 0.62, "isochoric_heat_capacity_MJ_per_m3_K": 1.46, "heat_carriers": {"median_free_path_nm": 10, "median_speed_km_per_s": 1.8, "median_lifetime_ps": 5.5, "percent_of_heat_capacity_that_carries_half_the_heat": 1.1}, "frequency_below_which_heat_is_carried_cm-1": {"50%": 36, "90%": 191}, "percent_of_heat_by_frequency_cm-1": {"0 to 25": 27, "25 to 50": 40, "50 to 75": 9, "75 to 100": 7, "100 to 125": 0, "125 to 150": 1, "150 to 175": 2, "175 to 200": 7, "200 to 225": 2, "225 to 250": 1, "over 250": 4}, "percent_of_heat_by_branch": {"1": 21, "2": 22, "3": 28, "4": 1, "5": 2, "6": 1, "7 to 30": 26}, "modes_that_carry_the_most_heat": [{"branch": 3, "at": "q = (1/9, 1/9, 1/9)", "equivalent_wavevectors": 8, "frequency_cm-1": 23, "speed_km_per_s": 3.5, "lifetime_ps": 20, "percent_of_heat": 9.8}, {"branch": 3, "at": "q = (2/9, 0, 0)", "equivalent_wavevectors": 6, "frequency_cm-1": 26, "speed_km_per_s": 3.2, "lifetime_ps": 13, "percent_of_heat": 4.0}, {"branch": 1, "at": "q = (1/9, 1/9, 1/9)", "equivalent_wavevectors": 8, "frequency_cm-1": 14, "speed_km_per_s": 2.1, "lifetime_ps": 22, "percent_of_heat": 3.9}, {"branch": 2, "at": "q = (1/9, 1/9, 1/9)", "equivalent_wavevectors": 8, "frequency_cm-1": 14, "speed_km_per_s": 2.1, "lifetime_ps": 22, "percent_of_heat": 3.9}, {"branch": 3, "at": "q = (2/9, 2/9, 0)", "equivalent_wavevectors": 12, "frequency_cm-1": 36, "speed_km_per_s": 3.0, "lifetime_ps": 8.7, "percent_of_heat": 3.6}, {"branch": 3, "at": "q = (1/3, 1/9, 1/9)", "equivalent_wavevectors": 24, "frequency_cm-1": 41, "speed_km_per_s": 2.6, "lifetime_ps": 5.4, "percent_of_heat": 3.4}, {"branch": 1, "at": "q = (2/9, 2/9, 0)", "equivalent_wavevectors": 12, "frequency_cm-1": 22, "speed_km_per_s": 2.0, "lifetime_ps": 15, "percent_of_heat": 2.9}, {"branch": 1, "at": "q = (1/3, 1/9, 1/9)", "equivalent_wavevectors": 24, "frequency_cm-1": 25, "speed_km_per_s": 1.8, "lifetime_ps": 10.0, "percent_of_heat": 2.9}], "heat_capacity_weighted_anharmonic_linewidth_percent_of_frequency": 5.2, "cubic_forces_at_classical_thermal_displacements_percent_of_harmonic": 23, "four_phonon_percent_of_heat_carrying_phonons_scattering": 17, "tunnelling_percent_of_conductivity": 15}, "structure": {"cell": {"a": 10.259}, "sites": [["Cs", "8c", 0.25, 0.25, 0.25], ["Na", "4a", 0, 0, 0], ["V", "4b", 0.5, 0.5, 0.5], ["Cl", "24e", 0.2664, 0, 0]], "relaxed_in": "r²SCAN+U+rVV10 (U = 1 eV on V)", "starting_structure": "a measured one from the Crystallography Open Database"}, "ground_state": {"method": "r²SCAN+U+rVV10", "program": "dft", "energy_above_hull_meV_per_atom": 0, "magnetic_order": "ferromagnetic", "kind_of_order_is_decided_in_this_method": false}, "notes_on_the_results": {"notes": ["Those differ slightly, which adds to the error of any difference between the runs, and can by itself fail a check.", "The forces are those of the ferromagnetic state that was calculated, at 0 K. Its spins or orbitals then have less symmetry than the crystal, so the fit averages the force constants over their domains, and misses the harmonic forces by 4.9%. Heat that the spins carry is left out, and so is their scattering of phonons. That scattering would lower the lattice's part, above all where the spins are disordered. In our test at 300 K, MnF₂, MnO and MnTe, and NiO and Fe₂O₃ with a U, came out at 0.7 to 1.4 times their measured conductivities, but Cr₂O₃ at 3.4 times.", "The conductivity would be 22% higher without four-phonon scattering, and 2% lower in the relaxation-time approximation.", "Our own correction for the longest sound waves, which phono3py's mesh samples poorly, gives 11% of the conductivity.", "The grains' walls are taken to scatter every phonon. The conductivity in grains includes 0.14 W/(m K) of tunnelling, which was calculated again with the walls' scattering added to the modes' widths.", "Tunnelling isn't calculated again for the mean values without four-phonon scattering and with one isotope of each element, but is held at 0.14 W/(m K).", "By the fitted force constants, the lowest optical mode at Γ is 57 cm⁻¹, with 98% of its kinetic energy on Cs; and the lowest mode of the waves that double the cell, at L, is 44 cm⁻¹, moving the atoms mostly across the wavevector, with 73% of its kinetic energy on Cs and 22% on Cl. A mode can be low because its atoms are heavy, so these shares needn't show which atom is held most loosely.", "At 300 K its phonons are strongly damped. Heat then also shifts their frequencies, which is left out, and can change the value by a third or more.", "A separate calculation of its harmonic spectrum, by frozen waves, found no imaginary mode at its own wavevectors.", "The remaining notes are on the crystal's structure and ground state.", "The magnetic order is undecided, since the lowest states are too close to rank with confidence. The spins lie 7.3 Å or more apart and hardly couple, so they would be paramagnetic at all but the lowest temperatures.", "The gap depends on the order: in r²SCAN+U+rVV10 and on the same k-points, another state, with opposed spins and no net moment, has a gap that is 0.11 eV wider."]}, "run_times": {"this_property": ["Drawing of randomly displaced supercells: 1 s on 4 vCPUs (AMD EPYC).", "r²SCAN+U+rVV10 single point, 53 runs (spin-polarised): from 28 s (30 atoms, 9 k-points) to 8.0 min (50 atoms, 16 k-points) on 16 vCPUs (AMD EPYC), summing to 88 min.", "r²SCAN+U+rVV10 single point, 3 runs (spin-polarised): from 27 min (40 atoms, 12 k-points) to 44 min (50 atoms, 9 k-points) on 16 vCPUs (AMD EPYC), summing to 1.7 h.", "PBEsol+U single point, 4 runs (10 atoms, spin-polarised): from 6 s (3×3×3 k-mesh, light settings) to 14 s (50 k-points) on 4 vCPUs (AMD EPYC), summing to 37 s.", "PBEsol+U search for the lowest filling of the orbitals, 2 runs (10 atoms, 2×2×2 k-mesh, spin-polarised, light settings): 3 to 54 s each on 4 vCPUs (AMD EPYC).", "PBEsol+U relaxation (10 atoms, 50 k-points, spin-polarised, 5 steps): 22 s on 4 vCPUs (AMD EPYC).", "PBEsol+U relaxation (10 atoms, 5×5×5 k-mesh, spin-polarised, 2 steps): 7 s on 16 vCPUs (AMD EPYC).", "PBEsol+U single point with band energies, 2 runs (10 atoms, 5×5×5 k-mesh, spin-polarised): 14 s (bands at 8 k-points) and 18 s (bands at 33 k-points) on 4 vCPUs (AMD EPYC).", "PBEsol+U DFPT permittivity and Born charges with their ground state (10 atoms, 4×4×4 k-mesh, further k-points of its own for the field's response, spin-polarised): 41 s on 16 vCPUs (AMD EPYC).", "phono3py and FourPhonon, phonon Boltzmann transport with three-phonon scattering and randomly sampled four-phonon processes, after a fit of force constants to given forces (10 atoms, 729 three-phonon q-points): 52 s on 16 vCPUs (AMD EPYC).", "Together these used 51 vCPU-hours."]}}